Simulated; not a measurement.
{"formula": "GeAsS", "space_group": "Pnna", "property": "point defect", "of": {"defect": "Cl on S's site"}, "method": {"name": "r²SCAN+rVV10 supercell at one k-point, searched from several starting structures in PBEsol, corrected for its size, and set against HSE06's band edges", "program": "VASP 6.6.1, with our DFT code for the band edges and the permittivity, and pydefect 0.10.1 for the correction", "known_error": "Twenty donors' levels were 0.15 eV from measured ones on average, but the seven deeper than 0.1 eV were 0.4 off and the worst 1.4; formation energies were 0.5 eV off for Schottky and Frenkel pairs, nearly all in halides, and a like calculation of neutral oxygen vacancies was 0.8 eV off."}, "notes": ["Charges from +1 to −1 were calculated, in a supercell of 48 atoms whose images lie 10.0 Å apart. There, at one mean-value k-point, away from Γ, VASP relaxed ten defect structures with PBEsol, and then, with r²SCAN+rVV10, the best at each charge that the defect held. A relaxation stops, often at its first step in the second functional, once it is predicted to gain under 4 meV more in the first or 8 meV in the second, and that gain is counted. One that runs out of steps may have up to 50 meV left. The size correction (after Kumagai and Oba) uses a static permittivity of 6.8 to 12.2 by axis.", "The remaining notes are on the crystal's structure and ground state.", "The gap in r²SCAN+rVV10 is typically 20 to 30% too narrow, by our tests."], "caution": "Some of these results are doubtful; see the notes after them.", "structure": {"cell": {"a": 4.981, "b": 10.004, "c": 11.635}, "sites": [["Ge", "4c", 0.25, 0, 0.2373], ["Ge", "4d", 0.6909, 0.25, 0.25], ["As", "8e", 0.0814, 0.5897, 0.8751], ["S", "8e", 0.0743, 0.651, 0.3811]], "relaxed_in": "r²SCAN+rVV10", "starting_structure": "a guess, made by putting other elements into another crystal's structure, and relaxing or resizing it with learned potentials"}, "values": {"host_band_gap_eV": 2.59, "stable_charges": [1, -1], "further_charges_may_be_stable": true, "transition_levels": [{"charges": "+1/-1", "above_valence_band_eV": 1.63, "below_conduction_band_eV": 0.95}], "formation_energy_with_fermi_level_at_valence_band_top_eV": {"+1": -0.29, "0": 1.35, "-1": 2.97}, "formation_energy_with_fermi_level_in_mid_gap_eV": 1.0, "growth_for_these_energies": {"favours_the_defect": "most", "chemical_potentials_from_elements_at_0_K_eV": {"Cl": -1.43, "S": -0.65}, "in_equilibrium_with": ["solid GeAs₂ from the Materials Project", "solid GeAs from the Materials Project", "solid GeCl₄ from the Materials Project"]}, "capture_of_a_carrier": {"charge_before": -1, "captures": "hole", "zero_phonon_line_eV": 1.62, "relaxation_energy_eV": 0.36, "mean_phonon_energy_meV": 21, "huang_rhys_factor": 17.4, "classical_barrier_to_nonradiative_capture_eV": 1.11, "emission_peak_if_radiative_eV": 1.26, "emission_width_at_300_K_eV": 0.33}}, "ground_state": {"method": "r²SCAN+rVV10", "program": "our DFT code", "energy_above_hull_meV_per_atom": 0, "magnetic_order": "none"}, "notes_on_the_results": {"notes": ["Aligned by the mean electrostatic potential, HSE06's valence-band top lies 0.24 eV below r²SCAN+rVV10's, and its conduction-band bottom 0.24 eV above r²SCAN+rVV10's, whose gap is 2.11 eV with the supercell's settings. Unless it is said below, a deep level stays put while those edges move, so its depth changes by that edge's shift.", "The level (+1/−1) takes more than one electron at once, but there the charge 0 lies 0.01 eV higher, so near that a negative U isn't shown.", "At a charge of +1, it has 2 Ge at 2.32 to 2.44 Å, where S had 2 Ge at 2.24 Å. At a charge of −1, it has 1 Ge at 2.20 Å, where S had 2 Ge at 2.24 Å (of which 1 Ge is now 3.97 Å away), and one Ge atom has moved 1.7 Å away from the defect's site.", "At a charge of −1 the defect can capture a hole from the valence-band top, which frees 1.62 eV. The atoms then move, by 3.9 amu^½ Å in mass-weighted distance, and give 0.36 eV to phonons, so the emission peaks at 1.26 eV. Of that relaxation, 0.05 eV is the correction for the cell's size, mostly for the ions' polarisation beyond it. The motion and its forces are only those within the cell. By the forces that set off that motion, the phonons' mean energy is 21 meV, and so the Huang–Rhys factor is 17. That makes the band 0.20 eV wide at half its height in the cold, and 0.33 eV at 300 K. The two states' parabolas cross 1.1 eV up, which is the classical barrier to capture without light. Any error in HSE06's gap passes into these energies. This capture is at the level (0/−1), 1.62 eV above the valence-band top and 0.96 eV below the conduction-band bottom. That isn't among the levels above, since the state at a charge of 0 misses being stable by 0.01 eV where it comes nearest. In that state, with one unpaired electron and 42% of the atoms' spin on one Ge, it has 1 Ge at 2.19 Å, where S had 2 Ge at 2.24 Å (of which 1 Ge is now 3.58 Å away), and one Ge atom has moved 1.3 Å away from the defect's site. Stiff modes rule the phonons' mean energy, so the Huang–Rhys factor is a lower bound. In our tests in GaN, this method's emission peaks were 0.15 to 0.9 eV too low.", "Cl₂ is taken as no richer than at 1000 K and 1 bar, and all else is at 0 K. With the Fermi level less than 0.29 eV above the valence-band top its energy is below zero, so it would form until it had pushed the Fermi level back.", "Only the nearest neighbours are listed, so longer bonds may be left out. HSE06 often makes so wide a gap too narrow, by a few tenths of an eV or, in the widest, by over 2 eV, so levels may lie further from one edge or both than is given, and one just inside the true gap may be missed. The edges' error also passes into the formation energies of charged states, and of those with a shallow or localised carrier."]}, "run_times": {"this_property": ["Our DFT code, r²SCAN single point (24 atoms, 16 k-points): 14 s on 4 vCPUs (AMD EPYC).", "Our DFT code, r²SCAN single point (24 atoms, 72 k-points): 11 s on 16 vCPUs (AMD EPYC).", "Our DFT code, r²SCAN single point with band energies, 3 runs (24 atoms, 16 k-points): from 9 s (bands at 20 k-points) to 19 s (bands at 53 k-points) on 16 vCPUs (AMD EPYC), summing to 42 s.", "Our DFT code, r²SCAN single point with band energies, 2 runs (24 atoms): 21 s (16 k-points, bands at 10 k-points) and 26 s (32 k-points, bands at 4 k-points) on 4 vCPUs (AMD EPYC).", "Our DFT code, HSE06 single point with band energies (24 atoms, 20 k-points, bands at 5 k-points): 3.6 min on 32 vCPUs (AMD EPYC).", "Our DFT code, r²SCAN DFPT Γ-point phonons, permittivity and Born charges with their ground state (24 atoms, 36 k-points, further k-points of its own for the field's response): 3.0 min on 16 vCPUs (AMD EPYC).", "pydefect, finite-size charge corrections, 10 runs: 2 to 3 s each on 4 vCPUs, summing to 24 s.", "Its runs, timed or not, include those on the perfect crystal, and any on an element, but not those behind its hull of competing phases."]}}